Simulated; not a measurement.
{"formula": "CoBr2", "space_group": "P-3m1", "property": "relaxed structure and ground state", "method": {"name": "RPBE", "program": "dft", "in_general": "The crystal is relaxed with density functional theory in a plane-wave PAW code, using RPBE, a GGA functional, with spin. DFT starts from a learned potential's guess (PET-MAD or PET-OMat) where that lies near the starting structure, and from the starting structure too where the guess goes far. A few collinear magnetic orders are tried wherever a moment survives, and the relaxation keeps the starting symmetry unless such an order lowers it. All this is at 0 K, for perfectly ordered crystals, without zero-point energy, spin–orbit coupling, a Hubbard U or long-range dispersion forces."}, "caution": "Some of these results are doubtful; see the notes after them.", "values": {"volume_Å3_per_atom": 32.85, "density_g_per_cm3": 3.69, "formation_energy_eV_per_atom": -0.328, "band_gap_eV": 0.61, "least_direct_gap_eV": 0.65, "magnetic_order": "antiferromagnetic", "net_spin_moment_μB_per_formula_unit": 0.0, "largest_atomic_spin_moment_μB": 2.5}, "structure": {"cell": {"a": 3.834, "c": 7.741}, "sites": [["Co", "1a", 0, 0, 0], ["Br", "2d", "1/3", "2/3", 0.1839]], "relaxed_in": "RPBE", "starting_structure": "a calculated one from the Materials Project", "before_relaxation": {"space_group": "P-3m1", "cell": {"a": 3.743, "c": 6.413}, "sites": [["Co", "1a", 0, 0, 0], ["Br", "2d", "1/3", "2/3", 0.222]]}}, "measured": ["Measured at an unlisted temperature: a = 3.728 Å and c = 6.169 Å (Wilkinson et al., Physical Review, 1959; COD 9016149). The relaxed volume is 32.7% larger. Only the cell is compared, since that entry's coordinates are uncertain."], "notes_on_the_results": {"notes": ["Relaxed CoBr₂: space group P-3m1, 3 atoms in the primitive cell, 32.85 Å³ per atom, 3.69 g/cm³", "Neighbours: Co has 6 Br at 2.63 Å [CoBr₆ octahedron, angles 86 to 94°]. Br has 3 Co at 2.63 Å. The shortest Co–Co distance is 3.83 Å.", "The strongest bonds, judged by their lengths, form layers, and the shortest contact between those is Br–Br at 5.37 Å.", "Formation energy: −0.328 eV per atom, from ferromagnetic hcp Co (space group P6_3/mmc) and solid Br₂ (space group Cmce).", "Magnetism: antiferromagnetic, with no net moment. Spins are opposed in 1/3 of the Co–Co pairs at 3.83 Å. The spins form (012) layers 2.5 Å apart, two up and two down. The moments within atomic spheres, whose radii are about 0.4 of each atom's shortest bond and so grow with it, are Co ±2.50; Br ±0.16 and ±0.05 μB.", "This is the lowest state found from 13 collinear starts. On the structure relaxed from parallel spins, rougher runs with fewer k-points give the states these energies in meV per Co, by the share of Co–Co pairs that are opposed: this order (1/3 at 3.83 Å and all at 7.74 Å), −2.7; none at 3.83 Å and all at 7.74 Å, −0.3; none at 3.83 Å and half at 7.74 Å, −0.1; parallel, 0. With each relaxed and with the full k-points, this state lies 3.2 meV per Co below parallel spins. The list leaves out further states, from +0.1 up.", "This order shifts atoms by up to 0.01 Å, which is averaged out in the structure above.", "Band gap (RPBE): 0.61 eV, indirect. The least direct gap is 0.65 eV. That is in the zone of the magnetic cell, which is 4 times as large as the crystal's primitive cell and folds its bands."], "on_the_method": {"caveats": ["Its layers, chains or molecules are all but unbound in this functional, so its volume probably depends on where the relaxation stopped."]}}, "run_times": {"this_calculation": ["RPBE single point, 16 runs: from 3 s (3 atoms, 196 k-points, light settings) to 85 s (6 atoms, 144 k-points, spin-polarised, light settings) on 4 vCPUs (Intel Xeon), summing to 4.9 min.", "RPBE relaxation, 4 runs (3 atoms, spin-polarised): from 18 s (243 k-points, 2 steps) to 45 s (288 k-points, 14 steps) on 4 vCPUs (Intel Xeon), summing to 2.0 min.", "RPBE relaxation, 2 runs (spin-polarised): 5 s (6 atoms, 288 k-points, 2 steps) and 4.4 min (12 atoms, 144 k-points, 4 steps) on 16 vCPUs (Intel Xeon).", "RPBE single point with band energies, 2 runs (12 atoms, 144 k-points, spin-polarised): 44 s (bands at 52 k-points) and 60 s (bands at 111 k-points) on 16 vCPUs (Intel Xeon).", "Together these used 2.1 vCPU-hours."]}}